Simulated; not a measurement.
{"step": "cyclo[CH(Si)CHCHCHCH]* → (Cp)* + Si*", "abbreviations": {"Cp": "cyclopentadienyl, C5H5"}, "face": "NiSi(111)", "about": "Part of a network of reactions for the thermal atomic layer deposition of NiSi on itself. The slab was cut from the crystal at rev-vdW-DF2's lattice (a = 5.156, b = 3.364, c = 5.600 Å), and is 8.2 Å thick, with its lowest 57% of atoms held and Ni and Si outermost. In rev-vdW-DF2 it had the lowest surface energy, by only 1 to 3%, of 39 endings of 9 low-index faces that aren't polar, each in its smallest cell, at chemical potentials midway between those of the film's equilibria with its two neighbouring solids. In rev-vdW-DF2's tests of this slab with Cl, CO and an adatom, a finer k-mesh than the energies' moved an energy of adsorption by up to 0.01 eV (0.8%), a wider cell (where the site was the same) by 0.009 eV (0.7%), and more held layers by 0.03 eV (2.3%), where the percentages are of those energies' mean size.", "method": "Plane-wave PAW DFT in our DFT code. rev-vdW-DF2 made the structures and vibrations, from starts that learned potentials proposed, and r²SCAN+rVV10, optB88-vdW and RPBE are single points on those structures. optB88-vdW is close kin to rev-vdW-DF2, so their agreement shows little, and RPBE has no dispersion, so it binds large fragments too weakly. A star marks what is adsorbed. Each fragment is alone in its cell on a clean face, where a film that grows is crowded and rough. Energies are electronic, with no zero-point energy unless they say so. The slab is Ni42Si48, with its lowest 51 atoms held, in a cell of 1.16 nm² by 25 Å, with a dipole correction. Its k-mesh is 2×2 shifted for structures and 3×3 shifted for energies, which are extrapolated from a Gaussian smearing of 0.2 eV. Each energy had a search for lower electronic states. rev-vdW-DF2's also tested for a magnet, and the other methods have spin only where it found one. Wavenumbers are with the slab held still, so by the reduced mass the stretch of a bond to one of its atoms is too low, by up to about half where that atom is much the lighter. Reactants and products are each at their lowest found, and apart, from runs that aren't among those timed here. Atoms count as bonded within 1.22 times the sum of their covalent radii plus 0.1 Å, and hollows of different stacking aren't told apart.", "search": "The learned potential PET-MAD began 18 scans and 40 guesses with the bonds half made, and refined the lowest, which it also tried at 24 other places. Another learned potential climbed from 32 copies of the lowest tops. DFT tried 1 of the lowest paths, and a lower one may exist. Moves between sites and conformers are taken to be faster than the step. One calculator jumped between all these structures, which is the likely cause of any warning on its trajectory's energy.", "known_errors": ["Against 15 barriers of small molecules on Ru, Rh, Ir and NiAl, derived from measurements (three are those of functionals that match molecular beams, one of them RPBE), the mean absolute error was 0.41 eV (46% of the mean size) in rev-vdW-DF2, 0.50 (55%) in r²SCAN+rVV10, 0.35 (39%) in optB88-vdW and 0.16 (18%) in RPBE. On average rev-vdW-DF2 put the 7 from the gas 0.56 eV (77%) too low, the 5 splittings on the surface 0.29 eV (31%) too low and the 3 recombinations 0.28 eV (22%) too high. In rev-vdW-DF2, 29 differences between them of over 0.2 eV (0.87 on average) were 58% off, and 86% had the right sign. So rev-vdW-DF2 missed our pass mark (0.2 eV and 25%, with differences under 50% off and 85% right in sign). RPBE met it. Trends between faces are barely tested. No measured case had a halogen, a precursor or a large ligand, or was on Mo or a silicide.", "A random 162 steps were searched again on PET-MAD alone, about three times as hard and from another seed. In rev-vdW-DF2 its top was over 0.1 eV lower (about 14% of a typical barrier) in 24, and that much higher in 11. Only 10 of the lower ones were converged saddles that lead to the products, and those were at most 0.5 eV lower.", "As a test of the program alone, VASP made r²SCAN+rVV10 single points on the same structures for 1099 steps of smaller fragments without spin. Its barriers differed from our DFT code's by a mean 0.004 eV (0.6% of their mean size), and by at most 0.03."], "outcome": "The top is a saddle that was converged on DFT's forces, with a negative curvature along its mode. DFT relaxations from its two sides gave the structures before and after it. Those could stop at 0.05 eV/Å, so either may be a shelf and no true minimum.", "top_above_the_reactants_eV": {"rev-vdW-DF2": 0.37, "r²SCAN+rVV10": 0.44, "optB88-vdW": 0.39, "RPBE": 0.25, "range": "0.19 eV, 52% of their mean size (0.07 eV without RPBE)"}, "reaction_energy_eV": {"rev-vdW-DF2": -0.59, "r²SCAN+rVV10": -0.7, "optB88-vdW": -0.51, "RPBE": -0.54, "range": "0.19 eV, 32% of their mean size (0.19 eV without RPBE)", "signs": "agree"}, "rates": {"about": "By transition-state theory, at kT/h over the highest in free energy of the top and the two sides, with no tunnelling, diffusion or count of equivalent paths. Where two fragments meet, a constant is per site, and is to be multiplied by both coverages. The adsorbate's atoms vibrate harmonically on a rigid slab, with imaginary modes and those under 50 cm⁻¹ raised to that, which understates the entropy of what is loosely bound.", "°C": [200, 300, 400], "forward": {"rev-vdW-DF2_zero_point_change_to_the_top_eV": -0.05, "rev-vdW-DF2_prefactor_over_the_top_at_300_°C_per_s": "3.7e+13", "log10_rate_constant_per_s": {"rev-vdW-DF2": [10.1, 10.8, 11.3], "r²SCAN+rVV10": [9.3, 10.1, 10.7], "optB88-vdW": [9.8, 10.6, 11.1], "RPBE": [11.4, 11.8, 12.2], "range": [2.1, 1.7, 1.5], "range_without_RPBE": [0.8, 0.7, 0.6]}}, "backward": {"rev-vdW-DF2_zero_point_change_to_the_top_eV": -0.04, "rev-vdW-DF2_prefactor_over_the_top_at_300_°C_per_s": "4.3e+13", "log10_rate_constant_per_s": {"rev-vdW-DF2": [3.8, 5.6, 6.9], "r²SCAN+rVV10": [1.8, 4.0, 5.5], "optB88-vdW": [4.4, 6.1, 7.3], "RPBE": [5.6, 7.1, 8.1], "range": [3.8, 3.1, 2.6], "range_without_RPBE": [2.6, 2.1, 1.8]}}}, "in_rev-vdW-DF2": {"apart": {"cyclo[CH(Si)CHCHCHCH]*": "Si to 2 Ni and 3 Si; C to 1 Si (×2)", "(Cp)*": "C to 1 Si (×3)", "Si*": "Si to 2 Ni and 3 Si"}, "along_the_path": {"before": {"eV_against_the_top_on_the_structures_mesh": -0.1, "parting_Si1–C2_Å": 2.0, "bonded": "Si to 2 Ni and 3 Si; C to 1 Ni; C to 1 Si"}, "top": {"eV_against_the_top_on_the_structures_mesh": 0.0, "parting_Si1–C2_Å": 2.34, "bonded": "Si to 2 Ni and 3 Si; C to 1 Ni; C to 1 Si"}, "after": {"eV_against_the_top_on_the_structures_mesh": -0.26, "parting_Si1–C2_Å": 3.37, "bonded": "Si to 2 Ni and 3 Si; C to 1 Si"}}, "at_the_top": {"bonds_to_the_slab_Å": {"Si1–Si(s)": [2.37, 2.39, 2.46], "Si1–Ni(s)": [2.58, 2.63], "C4–Ni(s)": [2.21], "C6–Si(s)": [1.98]}, "own_bonds_Å": {"Si1–C2": 2.34, "C2–C4": 1.45, "C4–C6": 1.51, "C6–C8": 1.48, "C2–C10": 1.45, "C8–C10": 1.37}, "bader_charge_e": -0.46, "bader_charges_e": {"Si1": 0.2, "C2": -0.17, "C4": -0.13, "C6": -0.53, "C8": -0.04, "C10": -0.03}, "work_function_eV": {"clean": 4.92, "with_it": 4.28}, "d_band_centre_of_the_bonded_atoms_when_clean_eV": -2.1, "largest_move_of_a_slab_atom_Å": 0.21, "wavenumbers_cm-1": "209i 88 103 150 161 208 270 299 325 549 609 704 730 749 794 850 878 892 910 964 1018 1030 1089 1196 1240 1297 1355 1477 2958 3057 3094 3104 3121", "structure_Å": "Si1 0.00 0.00 0.70; C2 -1.32 0.63 2.54; H3 -0.93 -0.21 3.11; C4 -2.66 0.62 2.00; H5 -3.35 -0.17 2.30; C6 -3.13 2.05 1.93; H7 -4.15 2.25 2.29; C8 -2.02 2.83 2.52; H9 -2.02 3.92 2.60; C10 -0.98 2.01 2.85; H11 -0.02 2.33 3.24; Ni(s) 1.36 0.85 -1.38; Si(s) -0.70 1.82 -0.68; Si(s) -1.00 -1.93 -0.25; Ni(s) -2.44 0.10 -0.14; Si(s) 2.23 -0.84 0.09; Si(s) -3.08 2.40 -0.01"}}, "run_times": ["a search for a fragment's poses with the learned potential PET-MAD (101 atoms): 1,038 s on 16 vCPUs (AMD EPYC).", "a search for a step's saddles with the learned potential PET-MAD (101 atoms): 1,377 s on 16 vCPUs (AMD EPYC).", "rev-vdW-DF2 search for a saddle and its ends in our DFT code, with the learned potential PET-MAD choosing the steps (101 atoms): 443 s on 16 vCPUs (AMD EPYC).", "rev-vdW-DF2 relaxation of a slab in our DFT code (90 atoms): 40 s on 16 vCPUs (AMD EPYC).", "rev-vdW-DF2 single point on a slab in our DFT code, with a search for lower electronic states, 3 runs (90 to 101 atoms): 27 to 391 s each on 16 vCPUs (AMD EPYC).", "r²SCAN+rVV10 single point on a slab in our DFT code, with a search for lower electronic states, 2 runs (90 to 101 atoms): 126 to 189 s each on 16 vCPUs (AMD EPYC).", "optB88-vdW single point on a slab in our DFT code, with a search for lower electronic states, 2 runs (90 to 101 atoms): 44 to 73 s each on 16 vCPUs (AMD EPYC).", "RPBE single point on a slab in our DFT code, with a search for lower electronic states, 2 runs (90 to 101 atoms): 29 to 62 s each on 16 vCPUs (AMD EPYC).", "searches for saddles and their ends with a learned potential, and not DFT (101 atoms): 22 s on one shared H100.", "rev-vdW-DF2 force constants of an adsorbate by finite differences in our DFT code, 2 runs (101 atoms): 676 to 691 s each on 16 vCPUs (AMD EPYC)."]}